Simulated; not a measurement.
{"formula": "MgZnSe2", "space_group": "Pmn2_1", "property": "dielectric response", "method": {"name": "r²SCAN perturbation theory for the field, and r²SCAN+rVV10 finite displacements for the vibrations, at 0 K", "program": "dft", "known_error": "In our tests against measurements, in r²SCAN, electronic permittivities of main-group and closed-shell compounds were typically 4% too high (65 crystals), and static ones under 20 were 4% off (85, mostly measured at room temperature)."}, "notes": ["The indices and the reflectance, at normal incidence, hold well below the gap and above the vibrations, and the polarisability is by Clausius and Mossotti's relation. A single permittivity is a mean over directions, and the single index and the reflectance follow from the mean electronic permittivity. The principal indices are listed lowest first, and the birefringence is their spread.", "Tensors have x along a and y in the plane of a and b, and a Born tensor is that of the atom at its site's listed position, with a row for each direction of the field. An element's sites are numbered in the structure's order.", "The listed frequencies are harmonic, at Γ and transverse, with each degenerate set given once. Stability away from Γ wasn't calculated.", "The static permittivity is for a cell that keeps its shape, so it leaves out any part from a piezoelectric strain.", "The remaining notes are on the crystal's structure and ground state.", "The gap in r²SCAN+rVV10 is typically 20 to 30% too narrow, by our tests."], "structure": {"cell": {"a": 4.079, "b": 7.131, "c": 6.657}, "sites": [["Mg", "2a", 0, 0.0864, 0], ["Zn", "2a", 0, 0.4209, 0.499], ["Se", "2a", 0, 0.0958, 0.6168], ["Se", "2a", 0, 0.4262, 0.129]], "relaxed_in": "r²SCAN+rVV10", "starting_structure": "a calculated one from the Alexandria database"}, "values": {"static_permittivity": 7.91, "electronic_permittivity": 5.19, "ionic_permittivity": 2.72, "refractive_index": 2.28, "principal_refractive_indices": [2.254, 2.282, 2.297], "birefringence": 0.043, "reflectance_below_the_gap": 0.152, "electronic_polarisability_Å3_per_formula_unit": 13.5, "static_permittivity_tensor": [[7.85, 0, 0], [0, 7.65, 0], [0, 0, 8.23]], "electronic_permittivity_tensor": [[5.21, 0, 0], [0, 5.08, 0], [0, 0, 5.27]], "born_charges_e": [{"site": "Mg", "mean": 1.91, "tensor": [[1.79, 0, 0], [0, 1.99, -0.16], [0, 0.07, 1.94]]}, {"site": "Zn", "mean": 2.03, "tensor": [[2.08, 0, 0], [0, 1.89, -0.14], [0, 0.09, 2.12]]}, {"site": "Se1", "mean": -1.95, "tensor": [[-1.76, 0, 0], [0, -2.13, 0.08], [0, 0.04, -1.95]]}, {"site": "Se2", "mean": -1.99, "tensor": [[-2.12, 0, 0], [0, -1.75, 0.09], [0, 0.03, -2.1]]}], "infrared_active_frequencies_cm-1": [53, 54, 81, 100, 151, 167, 183, 193, 196, 200, 210, 211, 279, 289, 289, 299, 304], "permittivity_that_each_adds": [0.0, 0.0, 0.02, 0.02, 0.0, 0.0, 0.0, 0.33, 0.52, 0.36, 0.17, 0.08, 0.43, 0.36, 0.2, 0.01, 0.23], "other_optical_frequencies_cm-1": [54, 73, 194, 287], "highest_polar_longitudinal_frequency_cm-1": 338}, "ground_state": {"method": "r²SCAN+rVV10", "program": "dft", "energy_above_hull_meV_per_atom": 27, "magnetic_order": "none"}, "notes_on_the_results": {"notes": ["Of the 2.72 that the ions add to the mean permittivity, 0.52 comes from the vibration at 196 cm⁻¹ (kinetic energy 52% Zn and 48% Se), 0.43 from that at 279 cm⁻¹ (76% Mg and 24% Se) and 0.36 from that at 289 cm⁻¹ (76% Mg and 24% Se). The lowest vibration that adds 0.1 or more is at 193 cm⁻¹ (66% Zn and 33% Se), and adds 0.33. The polar vibrations' mean frequency, weighted by what each adds and taken over inverse squares, is 228 cm⁻¹. That leaves out those under 193 cm⁻¹, which together add only 0.06.", "The lowest optical vibration's kinetic energy is 65% Se, 21% Zn and 14% Mg, and the highest one's 91% Mg."]}, "run_times": {"this_property": ["r²SCAN+rVV10 finite-difference Γ-point phonons with their ground state (8 atoms, 90 k-points): 50 s on 16 vCPUs (AMD EPYC).", "r²SCAN DFPT permittivity and Born charges with their ground state (8 atoms, 90 k-points, further k-points of its own for the field's response): 33 s on 16 vCPUs (AMD EPYC).", "Together these used 22 vCPU-minutes."]}}